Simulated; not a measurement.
{"formula": "AgZn3Al4", "space_group": "C2/m", "property": "Bader charges", "method": {"name": "r²SCAN, with Bader's analysis of the density", "program": "our DFT code", "known_error": "In our tests on over 100 crystals, our DFT code's and VASP's mean charges of an element differed by 0.01 e in the median, and by about 0.3 e at most, in perchlorates, where our DFT code's match a calculation with all the electrons."}, "notes": ["Sites are numbered by element in the order of the structure's list, and are given only where an element's atoms differ by 0.05 e or more.", "A Bader charge is not an oxidation state: in a salt it's usually smaller, and in an alloy it also counts how the atoms share the space.", "Our own script averages the atoms' charges, and gives any maximum of the density on a bond between two like atoms of a non-metal or metalloid to those atoms.", "Electrons between the atoms, as in an electride, count as an atom's unless the density has a maximum there."], "structure": {"cell": {"a": 19.309, "b": 2.826, "c": 4.729, "beta": 105.41}, "sites": [["Ag", "2a", 0, 0, 0], ["Zn", "2d", 0, 0.5, 0.5], ["Zn", "4i", 0.3748, 0, 0.0465], ["Al", "4i", 0.1243, 0, 0.4594], ["Al", "4i", 0.2481, 0, 0.2485]], "relaxed_in": "r²SCAN", "starting_structure": "a calculated one from the Alexandria database"}, "values": {"mean_charges_e": {"Ag": -0.44, "Zn": -0.28, "Al": 0.32}, "charges_of_unlike_sites_e": {"Zn1": -0.04, "Zn2": -0.4, "Al1": 0.44, "Al2": 0.2}, "mean_basin_volumes_Å3": {"Ag": 18.4, "Zn": 15.9, "Al": 14.6}}, "ground_state": {"method": "r²SCAN", "program": "our DFT code", "energy_above_hull_meV_per_atom": 56, "magnetic_order": "none"}, "run_times": {"this_property": ["Our DFT code, r²SCAN single point with Bader charges (8 atoms, 784 k-points): 10 s on 16 vCPUs (AMD EPYC)."]}}